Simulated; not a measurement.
{"formula": "CaAuGaAl", "space_group": "C2/m", "property": "electric field gradients and quadrupole couplings", "method": {"name": "r²SCAN", "program": "dft", "known_error": "These runs use's own PAW data, which differ from the ground state's."}, "notes": ["The gradients are for atoms at rest. Vzz is the tensor's principal value of largest size. A coupling is the size of eQVzz/h, for the isotope's tabulated quadrupole moment Q (Stone, IAEA, INDC(NDS)-0833, 2021).", "Spin–orbit coupling is left out, which can move the gradients at and beside Au. In our tests it moved some heavy elements' by next to nothing, and Bi's in Bi₂Se₃ by over half."], "caution": "Some of these results are doubtful; see the notes after them.", "values": {"sites": {"Ca": {"Vzz_1e21_V_per_m2": 2.31, "asymmetry": 0.66, "isotope": "43Ca", "quadrupole_coupling_size_MHz": 2.28, "highest_NQR_line_MHz": 0.467}, "Au": {"Vzz_1e21_V_per_m2": -8.19, "asymmetry": 0.74, "Vzz_axis": "along b", "isotope": "197Au", "quadrupole_coupling_size_MHz": 108, "highest_NQR_line_MHz": 58.9}, "Ga": {"Vzz_1e21_V_per_m2": 3.93, "asymmetry": 0.52, "isotope": "69Ga", "quadrupole_coupling_size_MHz": 16.2, "highest_NQR_line_MHz": 8.47}, "Al": {"Vzz_1e21_V_per_m2": -1.11, "asymmetry": 0.77, "isotope": "27Al", "quadrupole_coupling_size_MHz": 3.92, "highest_NQR_line_MHz": 1.08}}}, "structure": {"cell": {"a": 10.333, "b": 4.425, "c": 6.902, "beta": 90.87}, "sites": [["Ca", "4i", 0.0802, 0, 0.2585], ["Au", "4i", 0.2081, 0, 0.7508], ["Ga", "4i", 0.3721, 0, 0.4444], ["Al", "4i", 0.363, 0, 0.0575]], "relaxed_in": "r²SCAN", "starting_structure": "a calculated one from the Open Quantum Materials Database"}, "ground_state": {"method": "r²SCAN", "program": "dft", "energy_above_hull_meV_per_atom": 47, "magnetic_order": "none"}, "notes_on_the_results": {"notes": ["By Löwdin's projections in the DFT code, Au's d orbitals hold 9.53 electrons, and dxy + dx²−y² − (dxz + dyz)/2 − dz² is 0.00, with z along the axis of Vzz. These counts move charge from anions to cations, so they compare only between sites with like neighbours, and to about 0.03 electron. A positive imbalance makes Vzz more positive, but uneven p orbitals, which aren't counted, often outweigh it.", "The gradient at Au is less sure than the known error says. Those of linear gold(I) were 11 to 38% too small, and those of square-planar gold(III) up to 1.9 mm/s off, most of all where the measured one is near zero.", "At Ca, Ga and Al, a coarser mesh of k-points may change the gradient by up to a quarter, or by 0.04 × 10²¹ V/m² where it is small."]}, "run_times": {"this_property": ["r²SCAN single point with electric field gradients (8 atoms, 2,560 k-points): 29 s on 16 vCPUs (Intel Xeon).", "r²SCAN single point with electric field gradients on a coarser k-mesh as a check (8 atoms, 1,344 k-points): 61 s on 4 vCPUs (Intel Xeon).", "r²SCAN single point (8 atoms, 576 k-points): 14 s on 16 vCPUs (AMD EPYC).", "Together these used 16 vCPU-minutes."]}}